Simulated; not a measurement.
{"formula": "PrInO3", "space_group": "Pnma", "property": "point defect", "of": {"defect": "In on Pr's site"}, "method": {"name": "r²SCAN supercell at one k-point, searched from several starting structures in PBEsol, relaxed in VASP, given its energies by single points in our DFT code, corrected for its size, and set against HSE06's band edges", "program": "VASP 6.6.1 for the supercells' structures, with our DFT code for their energies, our DFT code for the band edges and the permittivity, and pydefect 0.10.1 for the correction", "known_error": "This sort of defect wasn't checked systematically, but donors' levels deeper than 0.1 eV were 0.4 eV from measured ones on average, and anion vacancies' 0.6 eV, and localised holes were up to 0.8 eV too deep; formation energies were 0.5 eV off for Schottky and Frenkel pairs, nearly all in halides, and a like calculation of neutral oxygen vacancies was 0.8 eV off. All those tests but the oxygen vacancies' had VASP's energies for the supercells, and not our DFT code's. The cells weren't relaxed again in our DFT code, which would usually change the energies only slightly. A capture's relaxation and emission peak are more sensitive to that."}, "notes": ["Charges from +2 to −2 were calculated, in a supercell of 80 atoms whose images lie 11.4 Å apart. There, at one mean-value k-point, away from Γ, VASP relaxed 20 defect structures with PBEsol, and then, with r²SCAN, the best at each charge that the defect held. A relaxation stops, often at its first step in the second functional, once it is predicted to gain under 4 meV more in the first or 8 meV in the second, and that gain is counted. One that runs out of steps may have up to 50 meV left. The size correction (after Kumagai and Oba) uses a static permittivity of 18 to 22 by axis.", "Aligned by the mean electrostatic potential, HSE06's valence-band top lies 0.67 eV below r²SCAN's, and its conduction-band bottom 0.14 eV above r²SCAN's, whose gap is 3.40 eV with the supercell's settings. The 4f electrons of Pr are held in the core, so any band edge, level or trapping that they would bring is left out. Unless it is said below, a deep level stays put while those edges move, so its depth changes by that edge's shift.", "The competing phases have Pr only as trivalent, so a real phase with another valence could raise the defect's least cost.", "A real Pr ion may take a hole itself, and turn tetravalent, so a state or level that has holes on other atoms may not be real.", "The remaining notes are on the crystal's structure and ground state.", "Pr is calculated as trivalent, with its 4f electrons held in the core, so their moment and levels are left out. Its PAW file is pslibrary's, regenerated with an added f projector that was set by agreement with VASP.", "Pr's filled 4f level can really lie above the anions' bands, and narrow the gap greatly.", "The gap in r²SCAN is usually too narrow, unless a real 4f level lies inside it."], "caution": "The crystal's structure or ground state is in some doubt; see the notes after the results.", "structure": {"cell": {"a": 5.958, "b": 8.205, "c": 5.676}, "sites": [["Pr", "4c", 0.0606, 0.25, 0.4812], ["In", "4a", 0, 0, 0], ["O", "4c", 0.4526, 0.25, 0.6182], ["O", "8d", 0.1971, 0.5618, 0.6945]], "relaxed_in": "r²SCAN", "starting_structure": "a calculated one from the Materials Project"}, "values": {"host_band_gap_eV": 4.21, "stable_charges": [2, 1, 0, -2], "further_charges_may_be_stable": true, "transition_levels": [{"charges": "+2/+1", "above_valence_band_eV": null, "below_conduction_band_eV": null}, {"charges": "+1/0", "above_valence_band_eV": 0.42, "below_conduction_band_eV": 3.78, "kind": "hole localised at the defect"}, {"charges": "0/-2", "above_valence_band_eV": 3.63, "below_conduction_band_eV": 0.58}], "formation_energy_with_fermi_level_at_valence_band_top_eV": {"+2": null, "+1": 0.44, "0": 0.86, "-1": 4.56, "-2": 8.12}, "formation_energy_with_fermi_level_in_mid_gap_eV": 0.86, "growth_for_these_energies": {"favours_the_defect": "most", "chemical_potentials_from_elements_at_0_K_eV": {"In": -2.98, "Pr": -7.38}, "in_equilibrium_with": ["solid In₂O₃ from the Materials Project"]}, "opposite_growth": {"chemical_potentials_from_elements_at_0_K_eV": {"In": 0.0, "Pr": -4.08}, "in_equilibrium_with": ["solid Pr₂O₃ from the Materials Project"], "adds_to_formation_energy_eV": 0.32}, "unpaired_electrons_outside_4f_shells": {"+2": null, "+1": 1, "0": 0, "-2": 0}, "capture_of_a_carrier": {"charge_before": -2, "captures": "hole", "zero_phonon_line_eV": 3.55, "relaxation_energy_eV": 0.94, "mean_phonon_energy_meV": 49, "huang_rhys_factor": 19.0, "classical_barrier_to_nonradiative_capture_eV": 1.82, "emission_peak_if_radiative_eV": 2.61, "emission_width_at_300_K_eV": 0.59}}, "ground_state": {"method": "r²SCAN", "program": "our DFT code", "energy_above_hull_meV_per_atom": 0, "magnetic_order_without_4f_moments": "none"}, "notes_on_the_results": {"notes": ["The formation energies and levels are from single points in our DFT code with r²SCAN, at the same k-point, on the structures that VASP relaxed: the perfect cell's and the defect's at charges of +2, 0, −1 and −2, and also as the trapped hole distorts it. The elements' energies are our DFT code's too, as the chemical potentials are. The structures, the spins, the orbitals that decide which states count and the relaxation that follows a capture are VASP's. So are r²SCAN's own gap and band edges above, and the energy by which the perfect crystal traps a carrier, which therefore compares only roughly with the energies here. Our DFT code holds the 4f electrons of Pr in the core too, with an f projector that was set by agreement with VASP.", "The level (+2/+1) isn't settled, since if the localised hole comes out too deep, it comes out too near the valence band. At the level (+1/0) the hole is localised on a pair of O that were 2.94 Å apart. Its energy is taken from the orbital that it empties, in the distorted cell with that orbital filled, since r²SCAN would spread it out, and moves with the valence-band top from r²SCAN to HSE06. The level (0/−2) takes more than one electron at once, but there the charge −1 lies 0.08 eV higher, so near that a negative U isn't shown.", "At a charge of 0, it has 6 O at 2.16 to 2.57 Å, where Pr had 6 O at 2.36 to 2.67 Å (of which 1 O is now 3.32 Å away), and lies 0.3 Å off the site. At a charge of +2, it has 6 O at 2.13 to 2.48 Å, where Pr had 6 O at 2.36 to 2.67 Å, and lies 0.5 Å off the site, and one O atom has moved 1.1 Å towards the defect's site, and two O have formed a bond of 1.56 Å. At a charge of −2, it has 3 O at 2.31 to 2.36 Å, where Pr had 6 O at 2.36 to 2.67 Å (of which 3 O are now 3.01 to 3.29 Å away). At a charge of +1 the defect has the localised hole. It is shared by two O, which close from 2.94 to 2.46 Å and hold 46% and 37% of its orbital.", "At a charge of −2 the defect can capture a hole from the valence-band top, which frees 3.55 eV. The atoms then move, by 3.3 amu^½ Å in mass-weighted distance, and give 0.94 eV to phonons, so the emission peaks at 2.61 eV. Of that relaxation, 0.33 eV is the correction for the cell's size, mostly for the ions' polarisation beyond it. The motion and its forces are only those within the cell. By the forces that set off that motion, the phonons' mean energy is 49 meV, and so the Huang–Rhys factor is 19. That makes the band 0.51 eV wide at half its height in the cold, and 0.59 eV at 300 K. The two states' parabolas cross 1.8 eV up, which is the classical barrier to capture without light. Any error in HSE06's gap passes into these energies. This capture is at the level (−1/−2), 3.55 eV above the valence-band top and 0.65 eV below the conduction-band bottom. That isn't among the levels above, since the state at a charge of −1 misses being stable by 0.08 eV where it comes nearest. In that state, with one unpaired electron and 39% of the atoms' spin on one In, it has 4 O at 2.17 to 2.46 Å, where Pr had 6 O at 2.36 to 2.67 Å (of which 2 O are now 3.26 Å away). Stiff modes rule the phonons' mean energy, so the Huang–Rhys factor is a lower bound. The hole is taken from its band's edge, though by this method it first traps itself in this crystal, by 0.27 eV, which would lower the zero-phonon line by as much. In our tests in GaN, this method's emission peaks were 0.15 to 0.9 eV too low.", "By this method a hole also traps itself in the perfect crystal, by 0.27 eV, so no more than the rest of its depth binds it to the defect.", "O₂ is taken as no richer than at 1000 K and 1 bar, and all else is at 0 K. With the Fermi level less than 0.15 eV below the conduction-band bottom its energy is below zero, so it would form until it had pushed the Fermi level back.", "The charge +1 came out stable by no more than this method's error, so it may not be stable at all. An electron that might trap itself beside it wasn't sought. This In has no valence electron left to give once the defect's charge is 0, so at +2 the further holes are on the host's atoms. Only the nearest neighbours are listed, so longer bonds may be left out. HSE06 often makes so wide a gap too narrow, by a few tenths of an eV or, in the widest, by over 2 eV, so levels may lie further from one edge or both than is given, and one just inside the true gap may be missed. The edges' error also passes into the formation energies of charged states, and of those with a shallow or localised carrier.", "With two or more holes, this defect may have a lower structure than the search found, since the atoms around it can then bond or move in more ways than were tried. So the values that this is likeliest to change aren't given, and the others are for the structures that were found.", "The remaining notes are on the crystal's structure and ground state.", "Learned potentials relaxed some other structures of this formula and put them higher, and DFT didn't calculate them, so one may still be lower."]}, "run_times": {"this_property": ["Our DFT code, r²SCAN single point (20 atoms, 36 k-points): 7 s on 4 vCPUs (AMD EPYC 9R45).", "Our DFT code, r²SCAN single point, 6 runs (80 atoms, 1 k-point): from 17 s to 39 s (spin-polarised, charged cell) on 16 vCPUs (Intel Xeon), summing to 2.4 min.", "Our DFT code, HSE06 single point with band energies (20 atoms, 24 k-points, bands at 2 k-points): 57 s on 16 vCPUs (AMD EPYC).", "Our DFT code, r²SCAN single point with band energies (20 atoms, 64 k-points, bands at 4 k-points): 18 s on 4 vCPUs (Intel Xeon 6975P-C).", "Our DFT code, r²SCAN single point with band energies (20 atoms, 64 k-points, bands at 14 k-points): 7 s on 16 vCPUs (Intel Xeon).", "Our DFT code, r²SCAN DFPT Γ-point phonons, permittivity and Born charges with their ground state (20 atoms, 36 k-points, 144-point k-mesh for the field's response in a reduced basis): 27 min on 4 vCPUs (Intel Xeon 6975P-C).", "pydefect, finite-size charge corrections, 40 runs: 2 to 4 s each on 4 vCPUs (AMD EPYC), summing to 1.7 min.", "Its runs, timed or not, include those on the perfect crystal, and any on an element, but not those behind its hull of competing phases."]}}